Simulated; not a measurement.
{"formula": "Ca9B2C4Cl8", "space_group": "Cmcm", "property": "band gap", "method": {"name": "HSE06, without phonons or spin–orbit coupling, but for the values that name the coupling", "program": "dft", "known_error": "In our tests on 150 semiconductors to which it gave 1 to 4 eV, HSE06 missed the measured gap by 0.3 eV on average, and was up to about 1 eV too narrow in ionic ones."}, "notes": ["Coordinates of k are in the reciprocal axes of the conventional cell."], "structure": {"cell": {"a": 11.607, "b": 13.424, "c": 12.1}, "sites": [["Ca", "4c", 0, 0.1204, 0.25], ["Ca", "8f", 0, 0.3418, 0.0919], ["Ca", "8g", 0.1859, 0.6209, 0.25], ["Ca", "16h", 0.1806, 0.1512, 0.5503], ["B", "8g", 0.1664, 0.252, 0.25], ["C", "16h", 0.1699, 0.2334, 0.1321], ["Cl", "4a", 0, 0, 0], ["Cl", "4c", 0, 0.4883, 0.25], ["Cl", "8e", 0.3403, 0, 0], ["Cl", "8f", 0, 0.2759, 0.6204], ["Cl", "8g", 0.1615, 0.9627, 0.25]], "relaxed_in": "r²SCAN", "starting_structure": "a measured one from the Crystallography Open Database"}, "values": {"band_gap_eV": 2.15, "gap_type": "indirect", "valence_top_at": "Γ", "conduction_bottom_at": "zone-boundary point k = (0, 1, 0)", "least_direct_gap_eV": 2.2, "least_direct_gap_at": "zone-boundary point k = (0, 1, 0)", "band_gap_with_spin_orbit_eV": 2.15}, "ground_state": {"method": "r²SCAN", "program": "dft", "energy_above_hull_meV_per_atom": 0, "band_gap_eV": 1.62, "magnetic_order": "none"}, "notes_on_the_results": {"notes": ["Spin–orbit coupling doesn't change the gap in r²SCAN on this structure, and so is taken not to change HSE06's."]}, "run_times": {"this_property": ["HSE06 single point with band energies (46 atoms, 8 k-points, bands at 3 k-points): 44 s on 32 vCPUs (AMD EPYC).", "r²SCAN+SOC single point with band energies (46 atoms, 16 k-points, with a search for the band edges over many further k-points): 61 s on 16 vCPUs (AMD EPYC).", "Together these used 40 vCPU-minutes.", "Of these, the runs added for a study of the band edges with spin–orbit coupling (methods run: r²SCAN+SOC) used 16 vCPU-minutes.", "A calculation may also rest on runs that weren't added for it."]}}